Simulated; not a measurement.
{"formula": "MgZnO2", "space_group": "Pmc2_1", "property": "a dopant's or impurity's charge states, levels and formation energy", "of": {"defect": "Pd on Zn's site"}, "series": ["Guests on Zn's site in MgZnO2 (Pmc2_1)", "Pd on Zn's site in different crystals"], "results": {"r²SCAN": {"method": {"name": "r²SCAN supercell at one k-point, searched from several starting structures in PBEsol, corrected for its size, and set against HSE06's band edges, with the energies of the states that are stable or nearly so from a larger supercell of 160 atoms", "program": "VASP 6.6.1 for the supercells and the alignment of the band edges, and our DFT code for the host's permittivities, gap in HSE06 and competing phases, with our own scripts for the search, the relaxations and the size correction", "known_error": "As it's run here, against 33 measured levels of 4d and 5d metals on a site (21 in Si or Ge), this method was 0.18 eV off on average, or 14% of the gap (35% at worst), and mostly too high, where guessing mid-gap is 26% off. Any that it didn't find in the gap (5) count as at its edge. That passed our mark. The tests of the method as it's run here weren't blind: the calculation, and our rules for which values count, were refined after results on those cases had been seen, though nothing was fitted to them. Formation energies were checked only for 8 interstitial 3d metals in Si, and were 0.43 eV (16%) from measured ones on average, and mostly too low.", "formation_energies": "They are VASP's, all lowered by 0.01 eV, which is our DFT code's difference from it on single points at a charge of 0, each with its own elements. That is because VASP's PAW files here are lighter."}, "values": {"host_band_gap_in_HSE06_eV": 3.87, "stable_charges": [2, 1, 0, -1], "transition_levels": [{"charges": "+2/+1", "above_valence_band_eV": 0.73, "below_conduction_band_eV": 3.13}, {"charges": "+1/0", "above_valence_band_eV": 1.77, "below_conduction_band_eV": 2.1}, {"charges": "0/-1", "above_valence_band_eV": 3.16, "below_conduction_band_eV": 0.71}], "formation_energy_with_fermi_level_at_valence_band_top_eV": {"+2": -0.32, "+1": 0.41, "0": 2.18, "-1": 5.34, "-2": 9.53}, "formation_energy_with_fermi_level_in_mid_gap_eV": 2.18, "growth_for_these_energies": {"favours_the_defect": "most", "chemical_potentials_from_elements_at_0_K_eV": {"Pd": 0.0, "Zn": -2.1}, "in_equilibrium_with": ["the phases into which the crystal would decompose, in its place", "solid PdO from the Materials Project", "solid ZnO from the Materials Project"]}, "unpaired_electrons": {"+2": 2, "+1": 3, "0": 2, "-1": 1}, "capture_of_a_carrier": {"charge_before": 1, "captures": "electron", "zero_phonon_line_eV": 2.1, "relaxation_energy_eV": 0.81, "mean_phonon_energy_meV": 66, "huang_rhys_factor": 12.2, "classical_barrier_to_nonradiative_capture_eV": 0.51, "emission_peak_if_radiative_eV": 1.29, "emission_width_at_300_K_eV": 0.59}}, "bader_charges": {"method": "Bader's partition of r²SCAN's density in our DFT code, on VASP's structures and spins, in units of e. They are usually much smaller than formal charges.", "by_the_cell's_charge": {"+2": {"guest": 1.33, "atom_that_it_replaces": 1.27, "nearest_neighbours": [{"element": "O", "count": 5, "mean_charge": -1.26, "in_the_perfect_crystal": -1.5}]}, "+1": {"guest": 1.12, "atom_that_it_replaces": 1.27, "nearest_neighbours": [{"element": "O", "count": 4, "mean_charge": -1.31, "in_the_perfect_crystal": -1.5}]}, "0": {"guest": 0.86, "atom_that_it_replaces": 1.27, "nearest_neighbours": [{"element": "O", "count": 4, "mean_charge": -1.41, "in_the_perfect_crystal": -1.5}]}, "−1": {"guest": 0.39, "atom_that_it_replaces": 1.27, "nearest_neighbours": [{"element": "O", "count": 3, "mean_charge": -1.44, "in_the_perfect_crystal": -1.5}]}}}, "second_code": {"method": "Our DFT code repeated the stable states in r²SCAN as single points on VASP's structures and spins, with its own PAW files and its own energies of the elements. It then searched each for a lower electronic state, with the spin free and the atoms held. The structures, the band edges, any change in a larger supercell and any hydrogen-like estimate are taken from the first calculation, so those aren't checked.", "levels_above_valence_band": {"(+2/+1)": {"VASP_eV": 0.73, "dft_eV": 0.78, "difference_as_percent_of_the_gap": 1.2}, "(+1/0)": {"VASP_eV": 1.77, "dft_eV": 1.77, "difference_as_percent_of_the_gap": 0.2}, "(0/−1)": {"VASP_eV": 3.16, "dft_eV": 3.17, "difference_as_percent_of_the_gap": 0.4}}, "formation_energy_from_the_elements_in_mid_gap": {"VASP_eV": 4.29, "dft_eV": 4.28, "difference_as_percent": -0.3}, "search_by_charge": {"+2": "It found no state more than 0.05 eV lower.", "+1": "It found no state more than 0.05 eV lower.", "0": "It found no state more than 0.05 eV lower.", "−1": "It found no state more than 0.05 eV lower."}}}, "HSE06": {"method": {"name": "HSE06 supercell at one k-point, with the atoms relaxed from where r²SCAN left them after a search in PBEsol, and also from where the other hybrid did, and corrected for its size, with r²SCAN's changes of energy in a larger supercell of 160 atoms", "program": "Our DFT code, after the semilocal runs in VASP 6.6.1, with our own scripts for the search, the relaxations and the size correction", "known_error": "As it's run here, against 33 measured levels of 4d and 5d metals on a site (21 in Si or Ge), this method was 0.12 eV off on average, or 10% of the gap (32% at worst), and mostly too high, where guessing mid-gap is 26% off. Any that it didn't find in the gap (6) count as at its edge. That passed our mark. The tests of the method as it's run here weren't blind: the calculation, and our rules for which values count, were refined after results on those cases had been seen, though nothing was fitted to them."}, "values": {"host_band_gap_eV": 3.87, "stable_charges": [2, 1, 0, -1], "transition_levels": [{"charges": "+2/+1", "above_valence_band_eV": 0.49, "below_conduction_band_eV": 3.37}, {"charges": "+1/0", "above_valence_band_eV": 1.54, "below_conduction_band_eV": 2.32}, {"charges": "0/-1", "above_valence_band_eV": 3.05, "below_conduction_band_eV": 0.81}], "capture_of_a_carrier": {"charge_before": 1, "captures": "electron", "zero_phonon_line_eV": 2.32, "relaxation_energy_eV": 0.91, "mean_phonon_energy_meV": 71, "huang_rhys_factor": 12.7, "classical_barrier_to_nonradiative_capture_eV": 0.55, "emission_peak_if_radiative_eV": 1.42, "emission_width_at_300_K_eV": 0.64}}}, "DD-RSH-CAM": {"method": {"name": "DD-RSH-CAM supercell at one k-point, with the atoms relaxed from where r²SCAN left them after a search in PBEsol, and also from where the other hybrid did, and corrected for its size, with r²SCAN's changes of energy in a larger supercell of 160 atoms", "program": "Our DFT code, after the semilocal runs in VASP 6.6.1, with our own scripts for the search, the relaxations and the size correction", "known_error": "As it's run here, against 31 measured levels of 4d and 5d metals on a site (21 in Si or Ge), this method was 0.17 eV off on average, or 13% of the gap (32% at worst), and mostly too high, where guessing mid-gap is 25% off. Any that it didn't find in the gap (6) count as at its edge. That passed our mark. It gave no value for 2 more. The tests of the method as it's run here weren't blind: the calculation, and our rules for which values count, were refined after results on those cases had been seen, though nothing was fitted to them."}, "values": {"host_band_gap_eV": 5.73, "stable_charges": [2, 1, 0, -1], "transition_levels": [{"charges": "+2/+1", "above_valence_band_eV": 1.25, "below_conduction_band_eV": 4.48}, {"charges": "+1/0", "above_valence_band_eV": 2.59, "below_conduction_band_eV": 3.14}, {"charges": "0/-1", "above_valence_band_eV": 4.44, "below_conduction_band_eV": 1.29}], "capture_of_a_carrier": {"charge_before": 1, "captures": "electron", "zero_phonon_line_eV": 3.14, "relaxation_energy_eV": 1.02, "mean_phonon_energy_meV": 75, "huang_rhys_factor": 13.6, "classical_barrier_to_nonradiative_capture_eV": 1.1, "emission_peak_if_radiative_eV": 2.12, "emission_width_at_300_K_eV": 0.69}}}}, "agreement": "The functionals r²SCAN, HSE06 and DD-RSH-CAM agree that this defect can turn positive (a donor level) or negative (an acceptor level), and that it is stable at a charge of +2, +1, 0 and −1. A level counts here however deep it is, and needn't dope the crystal. Of the levels that can be compared, (+2/+1) differs most: r²SCAN, HSE06 and DD-RSH-CAM put it 19%, 13% and 22% of the way up their gaps, and differ by 9% of the gap. These results aren't independent: the hybrids start from r²SCAN's structures and spins, or from each other's, and try no other charge, and r²SCAN takes HSE06's band edges.", "formation_energy_from_the_elements_in_mid_gap": {"about": "The guest comes from its element at 0 K, and any atom that it replaces returns to its own, so no compound limits their chemical potentials. The Fermi level is in the middle of HSE06's gap, and each method has its own lowest charge there. The elements have r²SCAN's structures and magnetic orders in each method, but for weak moments and moves worth under 0.05 eV, and any change that r²SCAN found in a larger supercell is added in each. Unless it's noted otherwise, the r²SCAN and rev-vdW-DF2 values are VASP's, shifted by our DFT code's difference from it on single points in r²SCAN. The HSE06 value comes from the same code and supercells as its levels, with no dispersion forces. The rev-vdW-DF2 value comes from single points in VASP on r²SCAN's structures and spins, at each charge within 0.5 eV of the lowest in r²SCAN. HSE06's and rev-vdW-DF2's formation energies haven't been checked against measurements. HSE06's value rests on elemental Pd, and a hybrid is poorly suited to a metal with partly filled d bands.", "r²SCAN": {"program": "VASP, shifted towards our DFT code", "charge": 0, "energy_eV": 4.28}, "HSE06": {"program": "our DFT code", "charge": 0, "energy_eV": 4.09, "by_charge_with_fermi_level_at_valence_band_top_eV": {"+2": 2.06, "+1": 2.55, "0": 4.09, "−1": 7.15}}, "rev-vdW-DF2": {"program": "VASP, shifted towards our DFT code", "charge": 0, "energy_eV": 4.44}, "agreement": {"on_the_sign": "they agree", "spread_eV": 0.35, "spread_as_percent_of_the_mean_size": 8}}, "explaining_quantities": {"about": "These are for the first supercell, and the charges that came out stable, except those whose energy is only an estimate. Each functional relaxes from the last one's structure, and stops once it's predicted to gain under 8 meV more (16 in r²SCAN, after its first step), so distances may be a few hundredths of an Å off its own minimum, or still the last one's. One k-point can split bonds that should be equal, by as much as 6% for a soft centre in a narrow gap, and so a splitting of that size doesn't show a real distortion. A guest's move off its site may be false too. Orbitals are Kohn–Sham ones at the supercell's one k-point, which misses the band edges, and count from that functional's own valence-band top with no correction for the cell's charge, so they aren't transition levels. The nearest atoms needn't all be bonded.", "host_band_edges_on_r²SCAN's_structure_with_the_mean_potentials_aligned": {"r²SCAN": {"valence_band_top_eV": 0.0, "conduction_band_bottom_eV": 2.66}, "HSE06": {"valence_band_top_eV": -0.92, "conduction_band_bottom_eV": 2.95}}, "host_static_permittivity_in_r²SCAN_principal_values": [6.5, 6.9, 7.7], "r²SCAN": {"moments_and_shares": "within VASP's atomic spheres", "nearest_atoms_of_the_replaced_atom_Å": {"O": [1.97, 1.98, 1.98, 1.99]}, "by_charge": {"+2": {"nearest_atoms_Å": {"O": [2.03, 2.03, 2.03, 2.06, 2.07]}, "guest_off_its_site_Å": 0.28, "largest_move_of_a_host_atom_Å": 0.82, "the_cell's_moment_μB": 2, "moment_on_the_guest_μB": 0.92, "highest_filled_orbital": {"eV": -0.13, "percent_on_the_guest": 4}, "lowest_empty_orbital": {"eV": 0.6, "percent_on_the_guest": 46}}, "+1": {"no_atom_moved_in_this_functional": true, "nearest_atoms_Å": {"O": [2.04, 2.05, 2.06, 2.11]}, "guest_off_its_site_Å": 0.11, "largest_move_of_a_host_atom_Å": 0.12, "the_cell's_moment_μB": 3, "moment_on_the_guest_μB": 1.58, "highest_filled_orbital": {"eV": -0.07, "percent_on_the_guest": 7}, "lowest_empty_orbital": {"eV": 1.14, "percent_on_the_guest": 60}}, "0": {"nearest_atoms_Å": {"O": [2.15, 2.15, 2.16, 2.17]}, "guest_off_its_site_Å": 0.2, "largest_move_of_a_host_atom_Å": 0.29, "the_cell's_moment_μB": 2, "moment_on_the_guest_μB": 1.28, "highest_filled_orbital": {"eV": 1.08, "percent_on_the_guest": 64}, "lowest_empty_orbital": {"eV": 2.02, "percent_on_the_guest": 71}}, "-1": {"nearest_atoms_Å": {"O": [2.1, 2.11, 2.3, 2.67]}, "guest_off_its_site_Å": 0.6, "largest_move_of_a_host_atom_Å": 0.38, "the_cell's_moment_μB": 1, "moment_on_the_guest_μB": 0.7, "highest_filled_orbital": {"eV": 1.75, "percent_on_the_guest": 72}, "lowest_empty_orbital": {"eV": 2.81, "percent_on_the_guest": 69}}}}, "HSE06": {"moments_and_shares": "Hirshfeld's and Voronoi's, in our DFT code", "nearest_atoms_of_the_replaced_atom_Å": {"O": [1.97, 1.98, 1.98, 1.99]}, "by_charge": {"+2": {"nearest_atoms_Å": {"O": [1.99, 2.0, 2.0, 2.03, 2.03]}, "guest_off_its_site_Å": 0.29, "largest_move_of_a_host_atom_Å": 0.85, "the_cell's_moment_μB": 2, "moment_on_the_guest_μB": 0.96, "highest_filled_orbital": {"eV": -0.16, "percent_on_the_guest": 3}, "lowest_empty_orbital": {"eV": 1.91, "percent_on_the_guest": 45}}, "+1": {"nearest_atoms_Å": {"O": [2.03, 2.03, 2.03, 2.08]}, "guest_off_its_site_Å": 0.07, "largest_move_of_a_host_atom_Å": 0.08, "the_cell's_moment_μB": 3, "moment_on_the_guest_μB": 1.68, "highest_filled_orbital": {"eV": -0.08, "percent_on_the_guest": 5}, "lowest_empty_orbital": {"eV": 2.54, "percent_on_the_guest": 55}}, "0": {"nearest_atoms_Å": {"O": [2.12, 2.14, 2.14, 2.15]}, "guest_off_its_site_Å": 0.15, "largest_move_of_a_host_atom_Å": 0.25, "the_cell's_moment_μB": 2, "moment_on_the_guest_μB": 1.37, "highest_filled_orbital": {"eV": 1.06, "percent_on_the_guest": 50}, "lowest_empty_orbital": {"eV": 3.55, "percent_on_the_guest": 66}}, "-1": {"nearest_atoms_Å": {"O": [2.12, 2.12, 2.27, 2.62]}, "guest_off_its_site_Å": 0.5, "largest_move_of_a_host_atom_Å": 0.37, "the_cell's_moment_μB": 1, "moment_on_the_guest_μB": 0.76, "highest_filled_orbital": {"eV": 1.89, "percent_on_the_guest": 63}, "lowest_empty_orbital": {"eV": 4.51, "percent_on_the_guest": 42}}}}, "DD-RSH-CAM": {"moments_and_shares": "Hirshfeld's and Voronoi's, in our DFT code", "nearest_atoms_of_the_replaced_atom_Å": {"O": [1.98, 1.98, 1.98, 1.99]}, "by_charge": {"+2": {"nearest_atoms_Å": {"O": [1.98, 1.98, 1.99, 2.0, 2.02]}, "guest_off_its_site_Å": 0.28, "largest_move_of_a_host_atom_Å": 0.88, "the_cell's_moment_μB": 2, "moment_on_the_guest_μB": 0.97, "highest_filled_orbital": {"eV": -0.21, "percent_on_the_guest": 0}, "lowest_empty_orbital": {"eV": 4.07, "percent_on_the_guest": 46}}, "+1": {"nearest_atoms_Å": {"O": [2.02, 2.02, 2.02, 2.06]}, "guest_off_its_site_Å": 0.05, "largest_move_of_a_host_atom_Å": 0.07, "the_cell's_moment_μB": 3, "moment_on_the_guest_μB": 1.8, "highest_filled_orbital": {"eV": -0.14, "percent_on_the_guest": 1}, "lowest_empty_orbital": {"eV": 4.84, "percent_on_the_guest": 58}}, "0": {"nearest_atoms_Å": {"O": [2.12, 2.14, 2.14, 2.16]}, "guest_off_its_site_Å": 0.12, "largest_move_of_a_host_atom_Å": 0.23, "the_cell's_moment_μB": 2, "moment_on_the_guest_μB": 1.51, "highest_filled_orbital": {"eV": 0.96, "percent_on_the_guest": 41}, "lowest_empty_orbital": {"eV": 6.08, "percent_on_the_guest": 70}}, "-1": {"nearest_atoms_Å": {"O": [2.17, 2.18, 2.25, 2.57]}, "guest_off_its_site_Å": 0.36, "largest_move_of_a_host_atom_Å": 0.35, "the_cell's_moment_μB": 1, "moment_on_the_guest_μB": 0.86, "highest_filled_orbital": {"eV": 2.12, "percent_on_the_guest": 63}, "lowest_empty_orbital": {"eV": 6.67, "percent_on_the_guest": 5}}}}}, "structure": {"host": {"relaxed_in": "r²SCAN", "relaxed_by": "our DFT code", "cell": {"a": 3.265, "b": 5.614, "c": 5.153}, "sites": [["Mg", "2a", 0, 0.1706, 0], ["Zn", "2b", 0.5, 0.333, 0.5002], ["O", "2a", 0, 0.1638, 0.6163], ["O", "2b", 0.5, 0.3324, 0.1146]], "starting_structure": "an ordered model of a disordered alloy, made by putting other elements into a structure from the Materials Project or the Crystallography Open Database and relaxing it with the learned potential PET-OMat"}, "defect_in_r²SCAN": {"supercell_vectors_Å": [[-6.529, 5.614, 5.153], [-6.529, 5.614, -5.153], [-6.529, -5.614, 5.153]], "the_16_nearest_atoms_from_the_guest_by_charge_Å": {"+2": [["O", -1.77, -0.97, 0.22], ["O", 1.77, -0.97, 0.22], ["O", 0.0, 2.01, 0.23], ["O", 0.0, 0.02, -2.06], ["O", 0.0, 0.01, 2.07], ["Mg", -1.72, -0.94, 2.24], ["Mg", 1.73, -0.94, 2.24], ["Zn", 0.0, 2.01, 2.3], ["Mg", -1.67, -0.9, -2.75], ["Mg", 1.67, -0.9, -2.75], ["Mg", -1.64, -2.9, -0.33], ["Mg", 1.65, -2.9, -0.33], ["Mg", -1.7, 2.87, -0.33], ["Mg", 1.7, 2.87, -0.33], ["Zn", 0.0, 1.95, -2.77], ["Zn", -3.39, 0.09, -0.32]], "+1": [["O", 1.74, -0.94, 0.53], ["O", -1.74, -0.94, 0.53], ["O", 0.01, 1.99, 0.5], ["O", 0.0, 0.06, -2.1], ["O", 0.0, 0.04, 3.01], ["Mg", -1.66, -0.88, 2.53], ["Mg", 1.66, -0.88, 2.53], ["Zn", 0.0, 1.96, 2.52], ["Mg", -1.64, -2.83, -0.13], ["Mg", 1.65, -2.83, -0.12], ["Mg", -1.65, -0.87, -2.7], ["Mg", 1.65, -0.87, -2.7], ["Mg", -1.66, 2.87, -0.12], ["Mg", 1.67, 2.87, -0.12], ["Zn", -3.33, 0.07, -0.12], ["Zn", 3.34, 0.07, -0.13]], "0": [["O", 1.7, -1.2, 0.53], ["O", -0.19, 2.09, 0.48], ["O", -1.83, -1.04, 0.48], ["O", -0.12, -0.04, -2.17], ["O", -0.11, -0.05, 2.98], ["Zn", -0.15, 1.87, 2.45], ["Mg", 1.54, -1.01, 2.48], ["Zn", 3.15, -0.06, -0.14], ["Mg", -1.77, -0.98, 2.45], ["Mg", 1.5, 2.8, -0.15], ["Mg", 1.5, -0.97, -2.72], ["Zn", -0.14, 1.85, -2.72], ["Mg", 1.52, -2.98, -0.16], ["Mg", -1.84, 2.81, -0.17], ["Mg", -1.76, -0.96, -2.7], ["Mg", -1.76, -2.89, -0.15]], "-1": [["O", -0.59, 1.96, 0.45], ["O", 1.39, -1.51, 0.48], ["O", -0.47, -0.25, -2.24], ["O", -2.28, -1.32, 0.44], ["Zn", 2.74, -0.25, -0.2], ["Mg", 1.14, 2.53, -0.21], ["Zn", -0.51, 1.61, 2.38], ["Mg", 1.15, -1.24, 2.4], ["O", -0.48, -0.28, 2.99], ["Mg", 1.14, -1.19, -2.74], ["Zn", -0.5, 1.61, -2.75], ["O", 2.79, 1.64, 0.41], ["Mg", -2.11, -1.19, 2.34], ["Mg", -2.23, 2.57, -0.25], ["Mg", 1.14, -3.25, -0.24], ["O", 2.78, -0.28, -2.2]]}}}, "notes": {"on all the methods": ["Charges from +2 to −2 were calculated, in a supercell of 64 atoms whose images lie 10.0 Å apart. There, at one mean-value k-point, away from Γ, VASP relaxed 78 defect structures with PBEsol, and then, with r²SCAN, the best at each charge that the defect held. A relaxation stops, often at its first step in the second functional, once it is predicted to gain under 4 meV more in the first or 8 meV in the second (16 after its first step), and that gain is counted. One that runs out of steps may have up to 50 meV left. The size correction (after Kumagai and Oba) uses a static permittivity of 6.5 to 7.7 by axis. Of the structures in PBEsol, 36 began from random distortions, at charges of +2, +1, 0, −1 and −2. Where PBEsol left other forms near the best there, the lowest few were relaxed in r²SCAN too. Last, eleven in PBEsol began from the best structure of a nearby charge. That stage found no clearly lower state that is counted.", "An electron that might trap itself beside it wasn't sought.", "Only the nearest neighbours are listed, so longer bonds may be left out.", "Every value leaves out spin–orbit coupling, which in r²SCAN hardly changes the host's gap.", "The host was relaxed with its symmetry kept. On a coarser k-mesh that both codes took, VASP's gap with the supercell's PAW files differs from our DFT code's in HSE06 by −0.040 eV (−1.0%), and in DD-RSH-CAM by −0.059 eV (−1.0%). The conduction-band bottom is set by our DFT code's gap, so depths below it from VASP's cells would change by as much against VASP's own.", "DD-RSH-CAM's share of exact exchange comes from the electronic permittivity in r²SCAN, and wasn't made self-consistent. Fitted to the screening in the random-phase approximation on r²SCAN's bands, its inverse range is 1.39 Å⁻¹.", "The search can still miss a lower structure. In 91 settled defects of a random sample, twelve further random starting structures at each charge that they held lowered the least energy at some Fermi level by over 0.1 eV in 11, in r²SCAN's first supercell. The median of those falls was 0.4 eV (17% of the gap), and the largest 1.9 eV. Counting unstable charges too, 27 of 424 states fell by over 0.1 eV. This record's values include no such further random structures.", "To scale any error here, 0.1 eV is 2.6% of this crystal's gap in HSE06. The tests and other runs of ours that the methods' notes cite mostly used earlier builds of the programs."], "on r²SCAN": ["Aligned by the mean electrostatic potential, HSE06's valence-band top lies 0.92 eV below r²SCAN's, and its conduction-band bottom 0.29 eV above r²SCAN's, whose gap is 2.66 eV with the supercell's settings. Unless it is said below, a deep level stays put while those edges move, so its depth changes by that edge's shift.", "With r²SCAN, VASP also relaxed the states that are stable or nearly so in a larger supercell, of 160 atoms whose images lie 13.1 Å apart, and corrected them likewise. That changed their energies by −0.22 eV at +2, −0.01 eV at +1, 0.00 eV at 0 and +0.01 eV at −1. The results include those changes, while the structures and the relaxation that follows a capture are the first cell's. Any other charge takes the change of the nearest one that was repeated. Counting from the valence-band top, the first cell alone gave (+2/+1) at 0.52 eV; (+1/0) at 1.76 eV; (0/−1) at 3.15 eV. A still larger cell might move (+2/+1) by up to as much again, either way.", "At a charge of 0, with two unpaired electrons and 68% of the atoms' spin on one Pd, it has 4 O at 2.15 to 2.17 Å, where Zn had 4 O at 1.98 Å. At a charge of −1, with one unpaired electron and 74% of the atoms' spin on one Pd, it has 3 O at 2.10 to 2.30 Å, where Zn had 4 O at 1.98 Å (of which 1 O is now 2.67 Å away), and lies 0.6 Å off the site. At a charge of +1, with three unpaired electrons and 56% of the atoms' spin on one Pd, it has 4 O at 2.04 to 2.11 Å, where Zn had 4 O at 1.98 Å. At a charge of +2, with two unpaired electrons and 48% of the atoms' spin on one Pd, it has 5 O at 2.03 to 2.07 Å, where Zn had 4 O at 1.98 Å, and lies 0.3 Å off the site, and one O atom has moved 0.8 Å towards the defect's site.", "These energies put the crystal 51 meV per atom above its competing phases of other formulas, so it is taken as level with them, which narrows the chemical potentials' range or fixes them.", "At a charge of +1 the defect can capture an electron from the conduction-band bottom, which frees 2.10 eV. The atoms then move, by 2.5 amu^½ Å in mass-weighted distance, and give 0.81 eV to phonons, so the emission peaks at 1.29 eV. Of that relaxation, 0.32 eV is the correction for the cell's size, mostly for the ions' polarisation beyond it. The motion and its forces are only those within the cell. By the forces that set off that motion, the phonons' mean energy is 66 meV, and so the Huang–Rhys factor is 12. That makes the band 0.55 eV wide at half its height in the cold, and 0.59 eV at 300 K. The two states' parabolas cross 0.51 eV up, which is the classical barrier to capture without light. Any error in HSE06's gap passes into these energies. Stiff modes rule the phonons' mean energy, so the Huang–Rhys factor is a lower bound. This isn't the light of a transition within Pd's own d or f shells, which wasn't calculated. In our tests of an earlier version of this method in GaN, emission peaks were 0.15 to 0.9 eV too low, or 4 to 26% of its gap.", "Where Pd has a partly filled d or f shell, its levels are less sure, since r²SCAN misplaces such a shell.", "O₂ is taken as no richer than at 1000 K and 1 bar, and all else is at 0 K. With the Fermi level less than 0.16 eV above the valence-band top its energy is below zero, so it would form until it had pushed the Fermi level back. No growth is in equilibrium with so unstable a crystal. ", "The level (+2/+1) lies inside r²SCAN's own valence band, and would leave the gap if it moved with that edge to HSE06's. HSE06 often makes so wide a gap too narrow, by a few tenths of an eV or, in the widest, by over 2 eV, so levels may lie further from one edge or both than is given, and one just inside the true gap may be missed. The edges' error also passes into the formation energies of charged states, and of those with a shallow or localised carrier.", "The chemical potentials rest on energies at 0 K in r²SCAN, by our DFT code, of the elements, the host and any competing phases, each relaxed within its symmetry and searched for lower magnetic states in small cells. Those phases were picked from lists of known and predicted crystals by earlier calculations and learned potentials' estimates, so one may have been missed. Unmeasured cells that seem to be only the host with a little of the guest weren't counted.", "The formation energy depends only on the difference between the two chemical potentials, and other pairs may give the same."], "on HSE06": ["Our DFT code then relaxed the perfect cell and seven of the defect's structures in HSE06, on the same lattice. The perfect cell's atoms moved by up to 0.01 Å, which gained 0.01 eV, and the defect's structures were given the same moves beforehand. The valence-band top and the gap of 3.87 eV are HSE06's by our DFT code for the crystal's own cell, whose atoms were relaxed likewise, but on a k-mesh and with its symmetry kept. That hardly changed the gap.", "At each structure's end our DFT code searched for a lower electronic state, with the net spin free. The atoms were held in that search, so it can miss a state that is lower only once they have moved. For the states that count it found none more than 0.03 eV lower.", "At a charge of −1 the defect was also relaxed from the structure and spin that it has in DD-RSH-CAM, which gave no clearly lower state that it holds tightly.", "With r²SCAN, VASP also relaxed the states that are stable or nearly so in a larger supercell, of 160 atoms whose images lie 13.1 Å apart, and corrected them likewise. That changed their energies by −0.22 eV at +2, −0.01 eV at +1, 0.00 eV at 0 and +0.01 eV at −1. HSE06 wasn't run in that cell, and its energies at those charges are given the same changes. A still larger cell might move a level by up to as much again, either way. Any other charge takes the change of the nearest one that was repeated.", "As the Fermi level rises through the gap, the defect's charge goes from +2 to +1, then 0, then −1. (+2/+1) lies 0.49 eV above the valence-band top and 3.37 eV below the conduction-band bottom. (+1/0) lies 1.54 eV above the valence-band top and 2.32 eV below the conduction-band bottom. (0/−1) lies 3.05 eV above the valence-band top and 0.81 eV below the conduction-band bottom.", "Counting from the valence-band top, the study from r²SCAN's energies, in the same gap, has (+2/+1) at 0.73 eV; (+1/0) at 1.77 eV; (0/−1) at 3.16 eV.", "At a charge of 0, with two unpaired electrons and 68% of the atoms' spin on one Pd, it has 4 O at 2.14 Å, where Zn had 4 O at 1.98 Å. At a charge of +1, with three unpaired electrons and 56% of the atoms' spin on one Pd, it has 4 O at 2.03 to 2.08 Å, where Zn had 4 O at 1.98 Å. At a charge of −1, with one unpaired electron and 76% of the atoms' spin on one Pd, it has 3 O at 2.12 to 2.27 Å, where Zn had 4 O at 1.98 Å (of which 1 O is now 2.62 Å away), and lies 0.5 Å off the site. At a charge of +2, with two unpaired electrons and 47% of the atoms' spin on one Pd, it has 5 O at 1.99 to 2.03 Å, where Zn had 4 O at 1.98 Å, and lies 0.3 Å off the site, and one O atom has moved 0.9 Å towards the defect's site.", "The defect's own relaxation in HSE06 gained 0.06 eV at +2, 0.03 eV at +1, 0.02 eV at 0, 0.04 eV at −1 and 0.02 eV at −2.", "At a charge of +1 the defect can capture an electron from the conduction-band bottom, which frees 2.32 eV. The atoms then move, by 2.0 amu^½ Å in mass-weighted distance, and give 0.91 eV to phonons, so the emission peaks at 1.42 eV. Of that relaxation, 0.33 eV is the correction for the cell's size, mostly for the ions' polarisation beyond it. The motion and its forces are only those within the cell. By the forces that set off that motion, the phonons' mean energy is 71 meV, and so the Huang–Rhys factor is 13. That makes the band 0.60 eV wide at half its height in the cold, and 0.64 eV at 300 K. The two states' parabolas cross 0.55 eV up, which is the classical barrier to capture without light. Any error in HSE06's gap passes into these energies. Stiff modes rule the phonons' mean energy, so the Huang–Rhys factor is a lower bound. This isn't the light of a transition within Pd's own d or f shells, which wasn't calculated. This hybrid's light, as it's calculated here, wasn't checked against measurement.", "Where Pd has a partly filled d or f shell, its levels are less sure, since its starting structures and spins come from semilocal functionals, and a hybrid too can misplace such a shell.", "HSE06 often makes so wide a gap too narrow, by a few tenths of an eV or, in the widest, by over 2 eV, so levels may lie further from one edge or both than is given, and one just inside the true gap may be missed.", "The search can miss holes that are trapped on separate anions, and the hybrid was given a further start for them only where its notes say so, on one choice of atoms. So a state with several holes may lie lower than any here, by some tenths of an eV or more, which would move or add levels on the valence band's side."], "on DD-RSH-CAM": ["Our DFT code then relaxed the perfect cell and seven of the defect's structures in DD-RSH-CAM, on the same lattice. The perfect cell's atoms moved by up to 0.01 Å, which gained 0.01 eV, and the defect's structures were given the same moves beforehand. The valence-band top and the gap of 5.73 eV are DD-RSH-CAM's by our DFT code for the crystal's own cell, whose atoms were relaxed likewise, but on a k-mesh and with its symmetry kept. That widened the gap by 0.01 eV. DD-RSH-CAM's share of exact exchange falls from 100% at short range to 30% at long range, which is the inverse of the crystal's electronic permittivity, and is half way between at 0.3 Å.", "At each structure's end our DFT code searched for a lower electronic state, with the net spin free. The atoms were held in that search, so it can miss a state that is lower only once they have moved. For the states that count it found none more than 0.03 eV lower.", "At a charge of −1 the defect was also relaxed from the structure and spin that it has in HSE06, which gave no clearly lower state that it holds tightly.", "With r²SCAN, VASP also relaxed the states that are stable or nearly so in a larger supercell, of 160 atoms whose images lie 13.1 Å apart, and corrected them likewise. That changed their energies by −0.22 eV at +2, −0.01 eV at +1, 0.00 eV at 0 and +0.01 eV at −1. DD-RSH-CAM wasn't run in that cell, and its energies at those charges are given the same changes. A still larger cell might move a level by up to as much again, either way. Any other charge takes the change of the nearest one that was repeated.", "As the Fermi level rises through the gap, the defect's charge goes from +2 to +1, then 0, then −1. (+2/+1) lies 1.25 eV above the valence-band top and 4.48 eV below the conduction-band bottom. (+1/0) lies 2.59 eV above the valence-band top and 3.14 eV below the conduction-band bottom. (0/−1) lies 4.44 eV above the valence-band top and 1.29 eV below the conduction-band bottom.", "Counting from the valence-band top, the study from r²SCAN's energies, in HSE06's gap of 3.9 eV, has (+2/+1) at 0.73 eV; (+1/0) at 1.77 eV; (0/−1) at 3.16 eV. That puts (+2/+1) 3.13 eV, (+1/0) 2.10 eV and (0/−1) 0.71 eV below HSE06's conduction-band bottom.", "At a charge of 0, with two unpaired electrons and 75% of the atoms' spin on one Pd, it has 4 O at 2.12 to 2.16 Å, where Zn had 4 O at 1.98 Å. At a charge of +1, with three unpaired electrons and 59% of the atoms' spin on one Pd, it has 4 O at 2.02 to 2.06 Å, where Zn had 4 O at 1.98 Å. At a charge of −1, with one unpaired electron and 83% of the atoms' spin on one Pd, it has 4 O at 2.17 to 2.57 Å, where Zn had 4 O at 1.98 Å, and lies 0.4 Å off the site. At a charge of +2, with two unpaired electrons and 46% of the atoms' spin on one Pd, it has 5 O at 1.98 to 2.02 Å, where Zn had 4 O at 1.98 Å, and lies 0.3 Å off the site, and one O atom has moved 0.9 Å towards the defect's site.", "At a charge of −2 it can rearrange, but the best such structure that was found misses being stable by 0.33 eV where it comes nearest: it has 2 O at 2.06 Å, where Zn had 4 O at 1.98 Å (of which 2 O are now 2.94 Å away), and lies 0.9 Å off the site.", "The defect's own relaxation in DD-RSH-CAM gained 0.13 eV at +2, 0.07 eV at +1, 0.05 eV at 0, 0.14 eV at −1 and 0.09 eV at −2.", "At a charge of +1 the defect can capture an electron from the conduction-band bottom, which frees 3.14 eV. The atoms then move, by 1.7 amu^½ Å in mass-weighted distance, and give 1.02 eV to phonons, so the emission peaks at 2.12 eV. Of that relaxation, 0.34 eV is the correction for the cell's size, mostly for the ions' polarisation beyond it. The motion and its forces are only those within the cell. By the forces that set off that motion, the phonons' mean energy is 75 meV, and so the Huang–Rhys factor is 14. That makes the band 0.65 eV wide at half its height in the cold, and 0.69 eV at 300 K. The two states' parabolas cross 1.1 eV up, which is the classical barrier to capture without light. Any error in DD-RSH-CAM's gap passes into these energies. Stiff modes rule the phonons' mean energy, so the Huang–Rhys factor is a lower bound. This isn't the light of a transition within Pd's own d or f shells, which wasn't calculated. This hybrid's light, as it's calculated here, wasn't checked against measurement.", "Where Pd has a partly filled d or f shell, its levels are less sure, since its starting structures and spins come from semilocal functionals, and a hybrid too can misplace such a shell.", "In our tests on oxides of Zn, Cd or main-group metals, DD-RSH-CAM's gap was usually wider than the measured one, in nine of them by 0.7 eV on average. So this gap may be too wide, and levels may lie nearer one edge or both than is given.", "The search can miss holes that are trapped on separate anions, and the hybrid was given a further start for them only where its notes say so, on one choice of atoms. So a state with several holes may lie lower than any here, by some tenths of an eV or more, which would move or add levels on the valence band's side."]}, "run_times": ["HSE06 single point, with a search for lower states, in our DFT code, 2 runs (64 atoms): 159 to 521 s each on 8 vCPUs (AMD EPYC).", "HSE06 relaxation, with a search for lower states, in our DFT code, 8 runs (64 atoms): 133 to 1,487 s each on 8 vCPUs (AMD EPYC, Intel Xeon).", "HSE06 band edges of the host in our DFT code (8 atoms): 12 s on 16 vCPUs (AMD EPYC).", "HSE06 relaxation of the host's own cell in our DFT code (8 atoms): 16 s on 8 vCPUs (AMD EPYC).", "HSE06 band edges of the host in our DFT code (8 atoms): 24 s on 8 vCPUs (AMD EPYC).", "DD-RSH-CAM single point, with a search for lower states, in our DFT code, 2 runs (64 atoms): 240 to 2,151 s each on 8 vCPUs (AMD EPYC, Intel Xeon).", "DD-RSH-CAM relaxation, with a search for lower states, in our DFT code, 8 runs (64 atoms): 191 to 2,828 s each on 8 vCPUs (AMD EPYC, Intel Xeon).", "DD-RSH-CAM band edges of the host in our DFT code (8 atoms): 14 s on 16 vCPUs (AMD EPYC).", "DD-RSH-CAM relaxation of the host's own cell in our DFT code (8 atoms): 81 s on 8 vCPUs (Intel Xeon).", "DD-RSH-CAM band edges of the host in our DFT code (8 atoms): 54 s on 8 vCPUs (Intel Xeon).", "HSE06 single point of a reference in our DFT code, 2 runs (1 to 2 atoms): 21 to 28 s each on 8 vCPUs (AMD EPYC).", "r²SCAN single point, with a search for lower states, in our DFT code, 5 runs (64 atoms): 29 to 203 s each on 8 vCPUs (AMD EPYC, Intel Xeon).", "r²SCAN single point of a reference in our DFT code, 2 runs (1 to 2 atoms): 3 to 6 s each on 8 vCPUs (AMD EPYC)."]}